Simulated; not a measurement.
{"series": "Cu adatoms at steps of Pt", "what_changes": "the step", "about": "These values are gathered from the members' own records, and the series may have further members that aren't given here. A pair of members is compared in the methods that have both. The methods disagree on it if two put it in opposite orders, each by more than any stated margin, and it's otherwise too close to tell if one is within that margin. Signs are counted likewise. A percentage is null where the mean size is within the margin. Agreement between methods doesn't show that they're right.", "quantities": [{"quantity": "barrier for hopping along the step's foot, in eV", "methods_and_checks": ["Plane-wave PAW in the DFT code. Sites and paths were searched on a learned potential that was corrected to each member's first method, and were converged in every semilocal one, while any hybrid's values are single points. The steps lie only four to six rows apart, and wider terraces weren't tried. That, the slab's thinness and its k-mesh can each move a small value by a large part of itself. A barrier for hopping is the highest saddle on the lowest route that was found from the adatom's lowest site to a copy of it, less that site's energy. Against 5 measured barriers along steps, r²SCAN+rVV10's median error is 35% (0.27 eV), and against 10 measured Ehrlich–Schwoebel barriers it is 0.15 eV (120% of their mean size), with 0.68 eV the worst. PBEsol's are 39% and 136%, and RPBE's 30% and 98%. Always guessing the median measured value would err by 18% and 0.05 eV (44%), so both miss our marks. It was noticed afterwards that one measured descent probably counts from a trap at the step's brink. Counted so, r²SCAN+rVV10's median error falls to 0.10 eV (85%), which still misses. Real steps have kinks, at which descent can be easier."], "members": [{"member": "a B step (with a triangular microfacet) of Pt(111)", "note": "Its own record lists a doubt.", "PBEsol": 0.323, "r²SCAN+rVV10": 0.309, "RPBE": 0.238}, {"member": "a close-packed step of Pt(100)", "note": "Its own record lists a doubt.", "r²SCAN+rVV10": 0.589, "PBEsol": 0.609, "RPBE": 0.49}, {"member": "an A step (with a square microfacet) of Pt(111)", "note": "Its own record lists a doubt.", "PBEsol": 0.65, "r²SCAN+rVV10": 0.618, "RPBE": 0.536}], "agreement": {"margin": 0.02, "all methods": {"on_each_member's_sign": {"agree": 3, "disagree": 0}, "on_each_pair's_order": {"agree": 3, "disagree": 0}}, "r²SCAN+rVV10 against PBEsol": {"on_each_member's_sign": {"agree": 3, "disagree": 0}, "on_each_pair's_order": {"agree": 3, "disagree": 0}, "mean_difference": -0.022, "mean_absolute_difference_as_percent_of_the_mean_size": 4.2, "mean_absolute_difference_in_changes_between_members_as_percent_of_their_mean_size": 5.5}, "RPBE against PBEsol": {"on_each_member's_sign": {"agree": 3, "disagree": 0}, "on_each_pair's_order": {"agree": 3, "disagree": 0}, "mean_difference": -0.106, "mean_absolute_difference_as_percent_of_the_mean_size": 20.1, "mean_absolute_difference_in_changes_between_members_as_percent_of_their_mean_size": 10.4}}}, {"quantity": "Ehrlich–Schwoebel barrier, by a hop, in eV", "methods_and_checks": ["Plane-wave PAW in the DFT code. Sites and paths were searched on a learned potential that was corrected to each member's first method, and were converged in every semilocal one, while any hybrid's values are single points. The steps lie only four to six rows apart, and wider terraces weren't tried. That, the slab's thinness and its k-mesh can each move a small value by a large part of itself. An Ehrlich–Schwoebel barrier is the descent's saddle less that of the terrace's hop. Against 5 measured barriers along steps, r²SCAN+rVV10's median error is 35% (0.27 eV), and against 10 measured Ehrlich–Schwoebel barriers it is 0.15 eV (120% of their mean size), with 0.68 eV the worst. PBEsol's are 39% and 136%, and RPBE's 30% and 98%. Always guessing the median measured value would err by 18% and 0.05 eV (44%), so both miss our marks. It was noticed afterwards that one measured descent probably counts from a trap at the step's brink. Counted so, r²SCAN+rVV10's median error falls to 0.10 eV (85%), which still misses. Real steps have kinks, at which descent can be easier."], "members": [{"member": "a B step (with a triangular microfacet) of Pt(111)", "note": "Its own record lists a doubt.", "PBEsol": 0.275, "r²SCAN+rVV10": 0.332, "RPBE": 0.198}, {"member": "a close-packed step of Pt(100)", "note": "Its own record lists a doubt.", "r²SCAN+rVV10": 0.129, "PBEsol": 0.098, "RPBE": 0.039}, {"member": "an A step (with a square microfacet) of Pt(111)", "note": "Its own record lists a doubt.", "PBEsol": 0.035, "r²SCAN+rVV10": 0.081, "RPBE": -0.015}], "agreement": {"margin": 0.02, "all methods": {"on_each_member's_sign": {"agree": 2, "disagree": 0, "too_close_to_tell": 1}, "on_each_pair's_order": {"agree": 3, "disagree": 0}}, "r²SCAN+rVV10 against PBEsol": {"on_each_member's_sign": {"agree": 3, "disagree": 0}, "on_each_pair's_order": {"agree": 3, "disagree": 0}, "mean_difference": 0.0447, "mean_absolute_difference_as_percent_of_the_mean_size": 32.8, "mean_absolute_difference_in_changes_between_members_as_percent_of_their_mean_size": 10.8}, "RPBE against PBEsol": {"on_each_member's_sign": {"agree": 2, "disagree": 0, "too_close_to_tell": 1}, "on_each_pair's_order": {"agree": 3, "disagree": 0}, "mean_difference": -0.062, "mean_absolute_difference_as_percent_of_the_mean_size": 45.6, "mean_absolute_difference_in_changes_between_members_as_percent_of_their_mean_size": 11.3}}}, {"quantity": "Ehrlich–Schwoebel barrier, by exchange, in eV", "methods_and_checks": ["Plane-wave PAW in the DFT code. Sites and paths were searched on a learned potential that was corrected to each member's first method, and were converged in every semilocal one, while any hybrid's values are single points. The steps lie only four to six rows apart, and wider terraces weren't tried. That, the slab's thinness and its k-mesh can each move a small value by a large part of itself. An Ehrlich–Schwoebel barrier is the descent's saddle less that of the terrace's hop. Against 5 measured barriers along steps, r²SCAN+rVV10's median error is 35% (0.27 eV), and against 10 measured Ehrlich–Schwoebel barriers it is 0.15 eV (120% of their mean size), with 0.68 eV the worst. PBEsol's are 39% and 136%, and RPBE's 30% and 98%. Always guessing the median measured value would err by 18% and 0.05 eV (44%), so both miss our marks. It was noticed afterwards that one measured descent probably counts from a trap at the step's brink. Counted so, r²SCAN+rVV10's median error falls to 0.10 eV (85%), which still misses. Real steps have kinks, at which descent can be easier."], "members": [{"member": "a B step (with a triangular microfacet) of Pt(111)", "note": "Its own record lists a doubt.", "PBEsol": 0.647, "r²SCAN+rVV10": 0.585, "RPBE": 0.628}, {"member": "a close-packed step of Pt(100)", "note": "Its own record lists a doubt.", "r²SCAN+rVV10": 0.366, "PBEsol": 0.467, "RPBE": 0.371}, {"member": "an A step (with a square microfacet) of Pt(111)", "note": "Its own record lists a doubt.", "PBEsol": 0.371, "r²SCAN+rVV10": 0.355, "RPBE": 0.31}], "agreement": {"margin": 0.02, "all methods": {"on_each_member's_sign": {"agree": 3, "disagree": 0}, "on_each_pair's_order": {"agree": 2, "disagree": 0, "too_close_to_tell": 1}}, "r²SCAN+rVV10 against PBEsol": {"on_each_member's_sign": {"agree": 3, "disagree": 0}, "on_each_pair's_order": {"agree": 2, "disagree": 0, "too_close_to_tell": 1}, "mean_difference": -0.0597, "mean_absolute_difference_as_percent_of_the_mean_size": 12.1, "mean_absolute_difference_in_changes_between_members_as_percent_of_their_mean_size": 30.8}, "RPBE against PBEsol": {"on_each_member's_sign": {"agree": 3, "disagree": 0}, "on_each_pair's_order": {"agree": 3, "disagree": 0}, "mean_difference": -0.0587, "mean_absolute_difference_as_percent_of_the_mean_size": 11.9, "mean_absolute_difference_in_changes_between_members_as_percent_of_their_mean_size": 27.9}}}, {"quantity": "energy at the step's foot, from the terrace, in eV", "methods_and_checks": ["Plane-wave PAW in the DFT code. Sites and paths were searched on a learned potential that was corrected to each member's first method, and were converged in every semilocal one, while any hybrid's values are single points. The steps lie only four to six rows apart, and wider terraces weren't tried. That, the slab's thinness and its k-mesh can each move a small value by a large part of itself. It is negative where the step's foot binds the adatom more strongly than the terrace does. It wasn't checked against measurements."], "members": [{"member": "a B step (with a triangular microfacet) of Pt(111)", "note": "Its own record lists a doubt.", "PBEsol": -0.66, "RPBE": -0.462}, {"member": "a close-packed step of Pt(100)", "note": "Its own record lists a doubt.", "r²SCAN+rVV10": -0.137, "PBEsol": -0.133, "RPBE": -0.077}, {"member": "an A step (with a square microfacet) of Pt(111)", "note": "Its own record lists a doubt.", "PBEsol": -0.85, "r²SCAN+rVV10": -0.839, "RPBE": -0.646}]}, {"quantity": "adsorption energy at the step's foot, in eV", "methods_and_checks": ["Plane-wave PAW in the DFT code. Sites and paths were searched on a learned potential that was corrected to each member's first method, and were converged in every semilocal one, while any hybrid's values are single points. The steps lie only four to six rows apart, and wider terraces weren't tried. That, the slab's thinness and its k-mesh can each move a small value by a large part of itself. An adsorption energy is from the clean slab and the free atom, and is negative where the atom binds. Against 26 measured adsorption energies of metal atoms, nearly all on metals, r²SCAN+rVV10's median error is 26% (0.53 eV; always guessing the measured median gives 15%), and it binds too strongly in 21. That misses our mark of 10%."], "members": [{"member": "a B step (with a triangular microfacet) of Pt(111)", "note": "Its own record lists a doubt.", "PBEsol": -4.138, "r²SCAN+rVV10": -4.249, "RPBE": -3.111}, {"member": "a close-packed step of Pt(100)", "note": "Its own record lists a doubt.", "r²SCAN+rVV10": -4.445, "PBEsol": -4.348, "RPBE": -3.319}, {"member": "an A step (with a square microfacet) of Pt(111)", "note": "Its own record lists a doubt.", "PBEsol": -4.355, "r²SCAN+rVV10": -4.436, "RPBE": -3.328}], "agreement": {"margin": 0.02, "all methods": {"on_each_member's_sign": {"agree": 3, "disagree": 0}, "on_each_pair's_order": {"agree": 2, "disagree": 0, "too_close_to_tell": 1}}, "r²SCAN+rVV10 against PBEsol": {"on_each_member's_sign": {"agree": 3, "disagree": 0}, "on_each_pair's_order": {"agree": 2, "disagree": 0, "too_close_to_tell": 1}, "mean_difference": -0.0963, "mean_absolute_difference_as_percent_of_the_mean_size": 2.3, "mean_absolute_difference_in_changes_between_members_as_percent_of_their_mean_size": 13.8}, "RPBE against PBEsol": {"on_each_member's_sign": {"agree": 3, "disagree": 0}, "on_each_pair's_order": {"agree": 2, "disagree": 0, "too_close_to_tell": 1}, "mean_difference": 1.03, "mean_absolute_difference_as_percent_of_the_mean_size": 24.0, "mean_absolute_difference_in_changes_between_members_as_percent_of_their_mean_size": 0.9}}}]}